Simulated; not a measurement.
{"formula": "HoFeO3", "space_group": "Pnma", "property": "relaxed structure and ground state", "method": {"name": "PBE+D3", "program": "our DFT code", "in_general": "The crystal is relaxed with density functional theory in our DFT code, a plane-wave PAW code, using PBE+D3, with spin. That is PBE, a GGA functional, with the D3(BJ) correction for dispersion forces. DFT starts from a learned potential's guess (PET-MAD or PET-OMat) where that lies near the starting structure, and from the starting structure too where the guess goes far. A few collinear magnetic orders are tried wherever a moment survives, and the relaxation keeps the starting symmetry unless such an order lowers it. All this is at 0 K, for perfectly ordered crystals, without zero-point energy, spin–orbit coupling or a Hubbard U.", "caveats": ["Holding 4f in the core can leave false steps in formation energy against La and Lu, which keep it in the valence. We haven't measured them in PBE+D3. A frozen 4f shell overstates the lanthanides' contraction. In our r²SCAN tests against measured cells, insulators' volumes were typically 2% too large with Pr or Nd and 1 to 2% too small with Dy to Tm, against 0.5% too large with Y, La or Lu.", "Our PAW files hold the 4f electrons of Ho in the core, as those of a trivalent ion, so its 4f moments and levels are left out unless a method treats that shell by name."]}, "notes": ["Ho is calculated as trivalent, with its 4f electrons held in the core, so their moment and levels are left out. Its PAW file is pslibrary's, regenerated by Quantum ESPRESSO 7.5's atomic code with an added f projector that was set by agreement with VASP.", "Holding 4f in the core can leave false steps in formation energy against La and Lu, which keep it in the valence. We haven't measured them in PBE+D3. A frozen 4f shell overstates the lanthanides' contraction. In our r²SCAN tests against measured cells, insulators' volumes were typically 2% too large with Pr or Nd and 1 to 2% too small with Dy to Tm, against 0.5% too large with Y, La or Lu."], "structure": {"cell": {"a": 5.622, "b": 7.563, "c": 5.226}, "sites": [["Ho", "4c", 0.0748, 0.25, 0.4783], ["Fe", "4a", 0, 0, 0], ["O", "4c", 0.4589, 0.25, 0.6163], ["O", "8d", 0.1927, 0.5589, 0.6906]], "relaxed_in": "PBE+D3", "starting_structure": "a measured one from the Crystallography Open Database", "before_relaxation": {"space_group": "Pnma", "cell": {"a": 5.591, "b": 7.602, "c": 5.278}, "sites": [["Ho", "4c", 0.068, 0.25, 0.4822], ["Fe", "4a", 0, 0, 0], ["O", "4c", 0.4605, 0.25, 0.6091], ["O", "8d", 0.1948, 0.556, 0.6924]]}}, "values": {"volume_Å3_per_atom": 11.11, "density_g_per_cm3": 8.03, "formation_energy_eV_per_atom": -2.503, "band_gap_eV": 0.52, "least_direct_gap_eV": 0.52, "magnetic_order_without_4f_moments": "antiferromagnetic", "net_spin_moment_without_4f_moments_μB_per_formula_unit": 0.0, "largest_atomic_spin_moment_without_4f_moments_μB": 3.5}, "measured": ["Measured at an unlisted temperature: a = 5.591 Å, b = 7.602 Å and c = 5.278 Å (Marezio et al., Acta Crystallographica B 26, 2008, 1970; COD 2107086). The relaxed volume is 0.9% smaller. In the measured cell, the relaxed fractional coordinates put every atom within 0.05 Å of its measured place."], "notes_on_the_results": {"notes": ["Relaxed HoFeO₃: space group Pnma, 20 atoms in the primitive cell, 11.11 Å³ per atom, 8.03 g/cm³", "Neighbours: Ho has 8 O at 2.22 to 2.67 Å [1 more O at 3.17 Å]. Fe has 6 O (4 at 2.00 and 2 at 2.04 Å) [FeO₆ octahedron]. O1 has 2 Fe at 2.00 Å (142° apart) and 2 Ho at 2.22 and 2.28 Å. O2 has 2 Fe at 2.00 and 2.04 Å (144° apart) and 3 Ho (1 at 2.26, 1 at 2.46 and 1 at 2.67 Å). The shortest Ho–Fe distance is 3.05 Å, Ho–Ho 3.69 Å and Fe–Fe 3.78 Å.", "Formation energy: −2.503 eV per atom, from hcp Ho (space group P6_3/mmc), ferromagnetic bcc Fe (space group Im-3m) and O₂ molecules.", "Magnetism: antiferromagnetic, with no net moment. Spins are opposed in all of the Fe–Fe pairs at 3.78 Å and in all at 3.84 Å. The spins form alternating (110) layers, 2.3 Å apart. The pairs that O bridges at over 140° are Fe–O–Fe at 3.78 Å (142°) and 3.84 Å (144°), all opposed. The moments within atomic spheres, whose radii are about 0.4 of each atom's shortest bond and so grow with it, are Fe ±3.50 μB. Ho's 4f moment is left out, since its 4f electrons are held in the core.", "This is the lowest state found from 30 collinear starts. On one structure close to the final one, rougher runs with fewer k-points give the states these energies in meV per Fe, by the share of Fe–Fe pairs that are opposed: this order (all at 3.78 Å and all at 3.84 Å), −222; none at 3.78 Å and all at 3.84 Å, −128; half at 3.78 Å and half at 3.84 Å, −66; none at 3.78 Å and half at 3.84 Å, −53; parallel, 0. With each relaxed and with the full k-points, this state lies 155 meV per Fe below parallel spins. The list leaves out further states, from −42 up. In the list, the states at −128, −66, −53 and 0 are metals.", "Band gap (PBE+D3): 0.52 eV, direct, at the zone-boundary point k = (0, 0.5, 0.5). Here k is in the reciprocal axes of the conventional cell."]}, "run_times": {"this_calculation": ["The learned potential PET-OMat, first guess at the structure, which DFT may not use (20 atoms): 7 s on 4 vCPUs (AMD EPYC).", "Our DFT code, PBE+D3 single point, 22 runs (20 atoms): from 8 s (96 k-points, light settings) to 57 s (100 k-points, spin-polarised, light settings) on 4 vCPUs, summing to 12 min.", "Our DFT code, PBE+D3 single point, 19 runs (spin-polarised): from 10 s (40 atoms, 36 k-points, light settings) to 2.1 min (40 atoms, 48 k-points, light settings) on 16 vCPUs, summing to 7.7 min.", "Our DFT code, PBE+D3 relaxation, 6 runs (spin-polarised): from 68 s (20 atoms, 180 k-points, 9 steps) to 7.2 min (20 atoms, 200 k-points, 11 steps) on 16 vCPUs, summing to 19 min.", "Our DFT code, PBE+D3 single point with band energies, 2 runs (20 atoms, 180 k-points, spin-polarised): 20 s (bands at 38 k-points) and 29 s (bands at 166 k-points) on 16 vCPUs (AMD EPYC).", "s-dftd3, D3 dispersion energies at several volumes (20 atoms): 1 s on 4 vCPUs (Intel Xeon).", "Together these used 8.0 vCPU-hours."]}}